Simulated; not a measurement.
{"title": "A matched pair for the selective deposition of HfO₂: HfCp(NMe₂)₃, with thiophene as the inhibitor, on Cu(111) and on SiO₂", "precursor": "HfCp(NMe₂)₃ [(cyclopentadienyl)tris(dimethylamido)hafnium]", "inhibitor": "thiophene", "co-reactant": "H₂O [water]", "series": ["Selective deposition: HfCp(NMe₂)₃ [(cyclopentadienyl)tris(dimethylamido)hafnium], after each inhibitor, on two surfaces. The first is bare Cu(111), and the second is amorphous SiO₂ with 4.1 OH per nm²"], "method": "Plane-wave PAW DFT, on periodic slabs. Learned potentials quenched any glass and proposed the poses and paths, and r²SCAN+rVV10 refined the lowest, so it gives the structures, bond lengths and charges. The other functionals' energies are single points on those structures, with hybrids only where the slab has a gap. A lower pose or path may exist, and only a few sorts of first reaction were searched. On a layer those were up to three sorts at what is left of the surface, and one attack on the inhibitor.", "known_errors": "Such calculations failed our test of whether they predict a measured selectivity. A kinetic rule, which we fixed beforehand, turned their energies into a call of growth on one surface, on the other, or with no selectivity. It was right for 22 of 50 published cases (44%), where always saying “no selectivity” is right for 25. Of the 25 selective cases it got 6 and had 3 backwards, and it called 9 of the other 25 selective. Where all the functionals agreed it was right for 19 of 38. On 24 further cases it got 11, as does that same guess. This tests the slabs, the energies and that rule together, and says nothing of any one energy's accuracy. The simpler comparisons of rates that are given here weren't tested themselves, and neither they nor the methods' agreement should be read as a forecast of whether or where a film grows. Each surface is one small, ideal patch, which is taken to stay as it is. A rate is that of the most reactive site that was found, however scarce, so a face with few such sites can seem as reactive as one with many. Steps, grain boundaries, dirt, later reactions, the precursor's decomposition in the gas and the growth of nuclei are left out, so a ratio of first steps' rates isn't a film's selectivity. This method's transition states missed our check against measurements: r²SCAN+rVV10 put 18 of 19, mostly of small molecules on silicon and metals, lower against the gas than experiments do, and was off by 0.38 eV on average (76% of their mean size, or 3.7 decades in a rate at 250 °C), and rev-vdW-DF2 by 0.30 eV (59%). A second check judged r²SCAN+rVV10's mean errors by pass marks that we fixed beforehand. Its measurements are mostly of small molecules, and its desorptions mostly of weakly bound ones, near 200 K. The 55 free-energy barriers to desorption from metals were 22% off, mostly too high, which passes, but is no better than guessing one value for all (rev-vdW-DF2 was 30% off, mostly too low, and misses). Without Au and Ag r²SCAN+rVV10's error is 32%, which would miss. The 31 on bare oxides and graphite were 18% off, which passes (rev-vdW-DF2 was 29% off, and misses). The 20 prefactors of desorption were 1.5 decades off, mostly too high, which only just passes, but is no better than guessing one value for all. The 16 free-energy barriers to a first reaction on metals were 26% off, mostly too low, which misses (rev-vdW-DF2 was 26% off, mostly too low, and misses). The 14 free-energy barriers to a layer's decomposition on metals were 51% off, mostly too high, which misses, and is no better than guessing one value for all (rev-vdW-DF2 was 50% off, and misses). The worst was four times too high, in a perfect layer that left its fragments no free site, and 3 more layers gave no value. The 10 chances that a precursor reacts at a collision were 4.2 decades off, too high in 8, which misses, and is no better than guessing one value for all (rev-vdW-DF2 was 4.0 decades off, too high in 8, and misses). About half of those references are our estimates from the dose that saturates a face, whereas the calculation is for its best site. The 12 chances that H₂ or CH₄ reacts at a collision with a metal were 1.6 decades off, too high in 12, which passes (rev-vdW-DF2 was 1.0 decades off, too high in 10, and passes). The 43 full layers' densities were 27% off, which misses. On metals the outcome was right for 42 of 43 molecules that react on heating, and 18 of 27 that leave whole, which misses. Another 5 of its slowest cases hadn't ended. No rate was checked for a precursor of Mo, Ru or Hf, on a native oxide, or for any precursor on a layer. The SiO₂ slab isn't in its lowest form. The values here count from the slab as it was prepared, unless they say otherwise.", "definitions": "Energies are electronic ones, in eV, with no zero-point term. A binding energy, a top and a reaction energy count from the surface and the molecule apart, and are negative where they lie lower. A reaction's top is its highest saddle, or what stands in for one, and its products may lie higher still. Its barrier is that top above the whole molecule's bound state, as it's given. No barrier was searched between that state and the gas or a path's start, so the desorption barrier is taken as the binding's size. A reaction's values are those of the site where its path was followed, and its product may lie lower at another. A table of the fastest reaction's rates takes each method's own fastest at each temperature. But on a layer each reaction's way in from the gas was followed too, and gives the top where it's the harder step. A layer's loss counts from the intact layer, with any co-reactant apart. It's that of one of the better-held molecules, so a weaker one may go sooner, and the last ones later. A method that has no value for it is given r²SCAN+rVV10's in the fates. Those and the uptakes are a freshly dosed layer's, before any co-reactant. A star marks what is bound to the surface, and ·H a molecule or ligand that has taken up a hydrogen.", "rates": {"about": "Rates are by transition-state theory, from each named method's energies on r²SCAN+rVV10's structures, with a value for each temperature. The spread is the range of the methods' logarithms. rev-vdW-DF2 and optB88-vdW are close kin, so their agreement shows little. Gases are ideal, with their translation, rigid rotation, symmetry number and spin. Calculated vibrations are r²SCAN+rVV10's harmonic ones, of the whole molecule and of the surface's light atoms that it engages. A small imaginary one counts as real, and any under 50 cm⁻¹ is raised to that. Estimated vibrations come from a rule of ours, which turns a gas's rigid motions into soft vibrations and is fitted to calculated ones, so their prefactors are only typical ones. On 919 calculated states, most of them outside that fit, it misses the free energy's thermal part by 12% on average (about 13-fold in a rate at 280 °C), and by far more with bulky ligands, so it's shifted to match a like calculated state where there is one. For a bulky precursor that is bonded or reacting on an insulator's layer, that shift instead comes from fits of ours to how tightly its structure is held, made on about 4,000 calculated states. With each face left out in turn, they miss those states' thermal part by 5% on average (about threefold in a rate at 250 °C). They're less sure in the most crowded states, and at a top that is no saddle. On a conductor's layer the same fits are used, and are less sure, since they were made on insulators. They're corrected there by half of their mean miss on the clean face, for that precursor or else for others. Every site is taken to cover 0.2 nm², to match the calculated one, to ignore its neighbours and to trap each molecule that strikes it while it's empty. Desorption follows from that by detailed balance. “At once” marks a constant over kT/h, about 10¹³ s⁻¹, where this theory fails and no spread is given. A reaction's rate is how fast an unreacted site is converted for good, if that were its only reaction. A product can fall back until its by-product leaves, or until a further step uses it up, which is assumed to take a second. Only the time that a site spends unreacted is counted, so a rate can exceed that step's. A layer's group that leaves as a molecule counts as lost only once it's in the gas. An H atom that splits off an arriving molecule on a metal is assumed not to return. The rate includes the wait for a molecule, so it can't exceed the collisions, and methods that all reach that limit may still differ on the barrier. Tunnelling, other conformers and a weakly bound molecule's free gliding are left out, so the spread isn't the whole error. These are single steps on an ideal face, and not rates of growth.", "celsius": [150, 250, 350], "pressures_Pa": {"precursor": 10, "inhibitor": 100, "co-reactant": 100}}, "surfaces": {"Cu(111)": {"is": "bare Cu(111)", "work_function_eV": {"r²SCAN+rVV10": 4.93}}, "SiO₂": {"is": "amorphous SiO₂ with 4.1 OH per nm²", "note": "This is one patch of 1.5 nm² of one glass, whose sites differ from each other and from other patches'. It has strained small rings, and hollows about 5 Å deep.", "slab's_band_edges_from_the_vacuum_eV": {"r²SCAN+rVV10": {"highest_filled": -8.15, "lowest_empty": -1.93}, "HSE06-D3(BJ)": {"highest_filled": -9.09, "lowest_empty": -1.75}}}}, "precursor_on_the_clean_surfaces": {"Cu(111)": {"cell": "0.88 nm², 64 atoms before the gas, 4×4 k-points and 510 eV", "doubts": ["Some of these results are doubtful; see the notes after them."], "whole_molecule": {"shortest_distances_Å": {"its N to the face's Cu": 2.24, "its Hf to the face's Cu": 3.09}, "its_most_stretched_bond": "Hf–N, by 4%", "bader_charge_of_the_bound_molecule_e": 0.0, "binding_energy_eV": {"r²SCAN+rVV10": -1.37, "rev-vdW-DF2": -0.8, "optB88-vdW": -1.01, "spread": "0.57 eV (42%)"}, "vibrations": "calculated", "desorption": {"log10_prefactor_per_second_at_250_C": 21.4, "log10_rate_constant_per_second": {"r²SCAN+rVV10": [5.9, 8.9, 10.8], "rev-vdW-DF2": [12.6, "at once", "at once"], "optB88-vdW": [10.1, 12.3, "at once"], "spread": [6.7, null, null]}}}, "fastest_reaction_by_r²SCAN+rVV10_at_250_C": {"equation": "HfCp(NMe₂)₃ → C₁₁H₂₂HfN₃* + H*, by C–H scission", "doubts": ["Some of these results are doubtful; see the notes after them."], "sort": "scission of one of its C–H bonds", "lengths_at_its_top_Å": {"C–H, parting": 1.83}, "bader_charge_of_the_gas's_atoms_at_its_end_e": 0.03, "barrier_eV": {"r²SCAN+rVV10": 0.72, "rev-vdW-DF2": 0.46, "optB88-vdW": 0.47, "spread": "0.26 eV (36%)"}, "reaction_energy_eV": {"r²SCAN+rVV10": -0.87, "rev-vdW-DF2": -0.5, "optB88-vdW": -0.7, "spread": "0.37 eV (43%)"}, "vibrations": "calculated", "log10_prefactor_per_second_at_250_C": 15.0, "notes_on_the_results": {"doubts": ["By r²SCAN+rVV10 at 250 °C its H could return within a second, so its rate holds only if that H is carried off."]}}, "log10_rate_of_the_fastest_reaction_per_site_per_second": {"r²SCAN+rVV10": [4.1, 3.9, 3.3], "rev-vdW-DF2": [2.5, 1.6, 0.9], "optB88-vdW": [4.0, 3.3, 2.5], "spread": [1.6, 2.3, 2.4]}, "other_reactions": [{"equation": "HfCp(NMe₂)₃ → Hf(C₅H₅)(NMe₂)₂* + NMe₂*", "doubts": ["Some of these results are doubtful; see the notes after them."], "r²SCAN+rVV10": {"reaction_energy_eV": -1.3}, "notes_on_the_results": {"doubts": ["At 250 °C its product mostly falls back.", "On its path the molecule comes near its periodic image, so the values include that contact."]}}, {"equation": "HfCp(NMe₂)₃ → Hf(NMe₂)₃* + C₅H₅*", "doubts": ["Some of these results are doubtful; see the notes after them."], "r²SCAN+rVV10": {"reaction_energy_eV": -1.75}, "notes_on_the_results": {"doubts": ["Another proposed path, which might be lower, came to nothing in DFT.", "On its path the molecule comes near its periodic image, so the values include that contact.", "Its reaction energy is that of a lower form of the product, to which no way was calculated."]}}], "notes_on_the_results": {"doubts": ["The bound molecule comes within 2.3 Å of its periodic image, so its energy includes that contact."]}}, "SiO₂": {"cell": "1.45 nm², 101 atoms before the gas, 1×1 k-points and 540 eV", "doubts": ["Some of these results are doubtful; see the notes after them."], "whole_molecule": {"shortest_distances_Å": {"its N to the face's H": 1.6}, "its_most_stretched_bond": "Hf–N, by 5%", "bader_charge_of_the_bound_molecule_e": 0.15, "binding_energy_eV": {"r²SCAN+rVV10": -1.3, "rev-vdW-DF2": -1.15, "optB88-vdW": -1.51, "HSE06-D3(BJ)": -1.37, "ωB97M-V": -1.32, "spread": "0.36 eV (28%)"}, "vibrations": "calculated", "desorption": {"log10_prefactor_per_second_at_250_C": 20.6, "log10_rate_constant_per_second": {"r²SCAN+rVV10": [6.2, 9.0, 10.9], "rev-vdW-DF2": [8.0, 10.4, 12.0], "optB88-vdW": [3.7, 6.9, 9.1], "HSE06-D3(BJ)": [5.4, 8.3, 10.3], "ωB97M-V": [6.0, 8.8, 10.7], "spread": [4.3, 3.5, 2.9]}}}, "fastest_reaction_by_r²SCAN+rVV10_at_250_C": {"equation": "O–H* + HfCp(NMe₂)₃ → O–Hf(C₅H₅)(NMe₂)₂* + HNMe₂", "sort": "exchange of its NMe₂ with the face's O–H", "lengths_at_its_top_Å": {"O–H, parting": 1.85, "H–N, forming": 1.02, "Hf–O, forming": 2.92}, "barrier_eV": "Its top lies below the bound state that is given.", "reaction_energy_with_the_by_product_in_the_gas_eV": {"r²SCAN+rVV10": -1.74, "rev-vdW-DF2": -1.66, "optB88-vdW": -1.95, "HSE06-D3(BJ)": -1.9, "ωB97M-V": -1.85, "spread": "0.29 eV (17%)"}, "desorption_barrier_of_the_by_product_eV": {"r²SCAN+rVV10": 0.58, "rev-vdW-DF2": 0.46, "optB88-vdW": 0.57, "HSE06-D3(BJ)": 0.44, "ωB97M-V": 0.62, "spread": "0.18 eV (31%)"}, "vibrations": "calculated"}, "log10_rate_of_the_fastest_reaction_per_site_per_second": {"r²SCAN+rVV10": [4.1, 4.1, 4.0], "rev-vdW-DF2": [4.1, 4.1, 4.0], "optB88-vdW": [4.1, 4.1, 4.0], "HSE06-D3(BJ)": [4.1, 4.1, 4.0], "ωB97M-V": [4.1, 4.1, 4.0], "spread": [0.0, 0.0, 0.0]}, "other_reactions": [{"equation": "O–H* + HfCp(NMe₂)₃ → O–Hf(NMe₂)₃* + CpH", "doubts": ["Some of these results are doubtful; see the notes after them."], "r²SCAN+rVV10": {"reaction_energy_with_the_by_product_in_the_gas_eV": -0.67}, "notes_on_the_results": {"doubts": ["Another proposed path, which might be lower, came to nothing in DFT."]}}], "notes_on_the_results": {"doubts": ["One of its paths starts from a minimum at about -1.8 eV in r²SCAN+rVV10, which lies below the bound molecule but wasn't counted as whole. A molecule that settles there is held more firmly, and may face higher barriers, than is given."]}}}, "inhibitor_on_the_clean_surfaces": {"Cu(111)": {"cell": "0.88 nm², 64 atoms before the gas, 4×4 k-points and 510 eV", "whole_molecule": {"shortest_distances_Å": {"its S to the face's Cu": 2.48}, "bader_charge_of_the_bound_molecule_e": 0.05, "binding_energy_eV": {"r²SCAN+rVV10": -0.84, "rev-vdW-DF2": -0.59, "optB88-vdW": -0.64, "spread": "0.25 eV (30%)"}, "vibrations": "calculated", "desorption": {"log10_prefactor_per_second_at_250_C": 15.8, "log10_rate_constant_per_second": {"r²SCAN+rVV10": [7.0, 8.7, 9.8], "rev-vdW-DF2": [10.0, 11.1, 11.9], "optB88-vdW": [9.4, 10.6, 11.4], "spread": [3.0, 2.4, 2.1]}}}, "fastest_reaction_by_r²SCAN+rVV10_at_250_C": {"equation": "thiophene → C₄H₃S* + H*, by C–H scission", "doubts": ["Some of these results are doubtful; see the notes after them."], "sort": "scission of one of its C–H bonds", "lengths_at_its_top_Å": {"C–H, parting": 1.62}, "bader_charge_of_the_gas's_atoms_at_its_end_e": -0.73, "barrier_eV": {"r²SCAN+rVV10": 1.25, "rev-vdW-DF2": 1.35, "optB88-vdW": 1.48, "spread": "0.23 eV (18%)"}, "top_eV": {"r²SCAN+rVV10": 0.41, "rev-vdW-DF2": 0.76, "optB88-vdW": 0.84, "spread": "0.43 eV (105%)"}, "reaction_energy_eV": {"r²SCAN+rVV10": -0.59, "rev-vdW-DF2": -0.13, "optB88-vdW": -0.09, "spread": "0.50 eV (85%)"}, "vibrations": "calculated", "log10_prefactor_per_second_at_250_C": 12.6, "notes_on_the_results": {"doubts": ["By r²SCAN+rVV10 at 250 °C its H could return within a second, so its rate holds only if that H is carried off.", "Its reaction energy is that of a lower form of the product, to which no way was calculated."]}}, "log10_rate_of_the_fastest_reaction_per_site_per_second": {"r²SCAN+rVV10": [-1.5, -1.2, -0.7], "rev-vdW-DF2": [-6.1, -4.6, -3.5], "optB88-vdW": [-7.1, -5.4, -4.2], "spread": [5.6, 4.2, 3.5]}, "other_reactions": [{"equation": "thiophene → C₄H₄S*, with its ring open", "r²SCAN+rVV10": {"reaction_energy_eV": -0.92}, "notes_on_the_results": {"doubts": ["At 250 °C its product mostly falls back."]}}]}}, "inhibitor_layers": {"Cu(111)": {"form": "a layer of C₄H₃S from thiophene, held by C–Cu and S–Cu bonds (thiophene → C₄H₃S* + ½ H₂)", "molecules_in_the_cell": 7, "molecules_per_nm2": 4.7, "height_Å": 5.0, "bonds_to_the_face": {"C–Cu": {"for_each_molecule": 2.0, "mean_Å": 2.07}, "S–Cu": {"for_each_molecule": 0.4, "mean_Å": 2.66}}, "share_of_the_face_hidden_from_above": 0.95, "widest_opening_from_above_Å": 0.8, "widest_opening_with_one_missing_Å": 2.0, "energy_of_adding_the_first_eV": {"r²SCAN+rVV10": -0.26, "rev-vdW-DF2": 0.07, "optB88-vdW": 0.07, "spread": "0.33 eV (127%)"}, "loss_by_H₂O": {"equation": "C₄H₃S* + H₂O → thiophene + OH*", "doubts": ["Some of these results are doubtful; see the notes after them."], "top_eV": {"r²SCAN+rVV10": 0.59, "rev-vdW-DF2": 0.71, "optB88-vdW": 0.67, "spread": "0.12 eV (20%)"}, "reaction_energy_with_the_by_product_in_the_gas_eV": {"r²SCAN+rVV10": -0.14, "rev-vdW-DF2": -0.09, "optB88-vdW": -0.09, "spread": "0.05 eV (36%)"}, "vibrations": "calculated", "log10_rate_per_molecule_per_second": {"r²SCAN+rVV10": [-4.7, -3.5, -2.6], "rev-vdW-DF2": [-6.1, -4.6, -3.6], "optB88-vdW": [-5.6, -4.2, -3.2], "spread": [1.4, 1.1, 1.0]}, "notes_on_the_results": {"doubts": ["A stretch of its way has no located saddle, and a higher one may lie there.", "Bonds changed as its surface was relaxed, so that may differ from its description.", "This is of H₂O's binding. The face has rearranged under the bound molecule, in that 2 of its Cu–C and 1 of its Cu–S bonds parted. The binding includes that, and no barrier to it was searched for.", "The layer is crowded, in that its weakest molecule gains 0.3 eV less than a lone one in r²SCAN+rVV10. Any one molecule's loss can relieve that, so a fast loss may only thin the layer."]}}, "notes_on_the_results": {"doubts": ["At 200 °C, with the inhibitor at 100 Pa and what it gives off at 0.1 Pa, this layer's free energy is about 1.5 eV a cell above that of the clean face, by r²SCAN+rVV10 and a lone molecule's thermal terms. So it would fill only with more of the inhibitor, or less of that gas."]}}, "SiO₂": {"no_layer": "No layer was built, since by r²SCAN+rVV10 the whole molecule leaves within a second even at 100 °C, and no reaction that was found would leave a lasting product within an hour at 1 kPa and up to 400 °C."}}, "precursor_on_a_full_layer": {"Cu(111)": {"note": "These take the layer as given, though r²SCAN+rVV10 doesn't show it to stay at 250 or 350 °C.", "cell": "1.48 nm², with 164 atoms in the slab and its layer, 2×2 k-points and a cutoff of 510 eV", "not_searched": ["The clean face's reaction HfCp(NMe₂)₃ → Hf(NMe₂)₃* + C₅H₅* wasn't searched here."], "whole_molecule": {"shortest_distances_Å": {"its H to an inhibitor's H": 2.24}, "height_of_its_Hf_above_the_undisturbed_layer's_highest_heavy_atom_Å": 3.7, "bader_charge_of_the_bound_molecule_e": -0.01, "binding_energy_eV": {"r²SCAN+rVV10": -0.7, "rev-vdW-DF2": -0.55, "optB88-vdW": -0.83, "spread": "0.28 eV (40%)"}, "vibrations": "estimated", "desorption": {"log10_rate_constant_per_second": {"r²SCAN+rVV10": [12.1, "at once", "at once"], "rev-vdW-DF2": ["at once", "at once", "at once"], "optB88-vdW": [10.6, 12.2, "at once"]}}}, "fastest_reaction_by_r²SCAN+rVV10_at_250_C": {"equation": "HfCp(NMe₂)₃ → C₁₁H₂₂HfN₃* + H*, by C–H scission", "doubts": ["Some of these results are doubtful; see the notes after them."], "sort": "scission of one of its C–H bonds", "lengths_at_its_top_Å": {"C–H, parting": 1.77}, "barrier_eV": {"r²SCAN+rVV10": 2.08, "rev-vdW-DF2": 2.08, "optB88-vdW": 2.02, "spread": "0.06 eV (3%)"}, "top_eV": {"r²SCAN+rVV10": 1.38, "rev-vdW-DF2": 1.52, "optB88-vdW": 1.2, "spread": "0.32 eV (23%)"}, "reaction_energy_eV": {"r²SCAN+rVV10": 0.72, "rev-vdW-DF2": 0.84, "optB88-vdW": 0.46, "spread": "0.38 eV (53%)"}, "vibrations": "estimated", "log10_prefactor_per_second_at_250_C": 11.3, "notes_on_the_results": {"doubts": ["By r²SCAN+rVV10 at 250 °C its H could return within a second, so its rate holds only if that H is carried off.", "Its product has a HfC₁₁H₂₂N₃ with no bond to the face or the layer. Whether that would stay wasn't calculated."]}}, "log10_rate_of_the_fastest_reaction_per_site_per_second": {"r²SCAN+rVV10": [-20.0, -17.0, -14.9], "rev-vdW-DF2": [-21.8, -18.4, -16.1], "optB88-vdW": [-17.9, -15.2, -13.4], "spread": [3.9, 3.2, 2.7]}}}, "precursor_on_a_layer_with_one_molecule_missing": {"Cu(111)": {"note": "These take the layer as given, though r²SCAN+rVV10 doesn't show it to stay at 250 or 350 °C.", "cell": "1.48 nm², with 156 atoms in the slab and its layer, 2×2 k-points and a cutoff of 510 eV", "doubts": ["Some of these results are doubtful; see the notes after them."], "not_searched": ["The clean face's reaction HfCp(NMe₂)₃ → Hf(NMe₂)₃* + C₅H₅* wasn't searched here."], "whole_molecule": {"shortest_distances_Å": {"its N to an inhibitor's H": 2.47}, "height_of_its_Hf_above_the_undisturbed_layer's_highest_heavy_atom_Å": 2.2, "bader_charge_of_the_bound_molecule_e": -0.02, "binding_energy_eV": {"r²SCAN+rVV10": -0.85, "rev-vdW-DF2": -0.61, "optB88-vdW": -0.91, "spread": "0.30 eV (35%)"}, "vibrations": "estimated", "desorption": {"log10_prefactor_per_second_at_250_C": 19.1, "log10_rate_constant_per_second": {"r²SCAN+rVV10": [10.3, 12.0, "at once"], "rev-vdW-DF2": ["at once", "at once", "at once"], "optB88-vdW": [9.5, 11.4, 12.6]}}}, "fastest_reaction_by_r²SCAN+rVV10_at_250_C": {"equation": "HfCp(NMe₂)₃ → C₁₁H₂₂HfN₃* + H*, by C–H scission", "doubts": ["Some of these results are doubtful; see the notes after them."], "sort": "scission of one of its C–H bonds", "lengths_at_its_top_Å": {"C–H, parting": 1.83}, "barrier_eV": {"r²SCAN+rVV10": 1.04, "rev-vdW-DF2": 0.98, "optB88-vdW": 0.95, "spread": "0.09 eV (9%)"}, "top_eV": {"r²SCAN+rVV10": 0.2, "rev-vdW-DF2": 0.37, "optB88-vdW": 0.03, "spread": "0.34 eV (170%)"}, "reaction_energy_eV": {"r²SCAN+rVV10": -0.01, "rev-vdW-DF2": 0.19, "optB88-vdW": -0.12, "spread": "0.31 eV"}, "vibrations": "estimated", "log10_prefactor_per_second_at_250_C": 11.3, "notes_on_the_results": {"doubts": ["By r²SCAN+rVV10 at 250 °C its H could return within a second, so its rate holds only if that H is carried off.", "Its product has a HfC₁₁H₂₂N₃ with no bond to the face or the layer. Whether that would stay wasn't calculated."]}}, "log10_rate_of_the_fastest_reaction_per_site_per_second": {"r²SCAN+rVV10": [-5.9, -5.5, -5.3], "rev-vdW-DF2": [-7.9, -7.2, -6.7], "optB88-vdW": [-3.9, -4.0, -4.0], "spread": [4.0, 3.2, 2.7]}, "other_reactions": [{"equation": "HfCp(NMe₂)₃ → Hf(C₅H₅)(NMe₂)₂* + NMe₂*", "doubts": ["Some of these results are doubtful; see the notes after them."], "r²SCAN+rVV10": {"reaction_energy_eV": 1.06}, "notes_on_the_results": {"doubts": ["At 250 °C its product mostly falls back.", "Its saddle wasn't followed down to the reactants and the products.", "The search moved inhibitors by up to 3.8 Å across the face, and the energies include that. No barrier to those moves was calculated, so the layer may block more than this shows.", "The search drew one of the face's own Cu atoms 2.5 Å up, and the energies include that. No barrier to that was calculated.", "The search drew one of the face's own Cu atoms 2.8 Å up in the products, and the energies include that. No barrier to that was calculated."]}}], "notes_on_the_results": {"doubts": ["The search moved inhibitors by up to 3.1 Å across the face, and the energies include that. No barrier to those moves was calculated, so the layer may block more than this shows."]}}}, "comparison": {"about": "These are calculated steps on ideal slabs, and no forecast of whether or where a film grows, even where the methods agree. A rule that we built on such steps called 22 of 50 published cases of selective deposition rightly (44%), where always saying “no selectivity” gets 25. What follows comes from the same states as the rates above. The precursor's uptake is how often an empty site gains it for at least a second. Where the bound molecule stays that long, every collision is assumed to count, less any that a calculated saddle before that state turns back. Otherwise it's the collisions times the chance of its likeliest reaction that leaves its central atom there. It has a range where a product can fall back or carry that atom off, or where the whole molecule, if it ignored its neighbours, would fill most sites but leaves within a second, as the further step that uses that state up takes a second or no time. Where r²SCAN+rVV10 has a by-product leave within that second, its calculated exit is the further step, and gives no range. By our own criterion the inhibitor stays where a lone molecule takes the layer's form within 100 s at 100 Pa, and then can't return to the gas within a second. A form that loses an H to a metal, or an acidic one to a bare metallic nitride's N or a metal's adsorbed O (whose hop to the metal is assumed), stays instead unless it's over 0.2 eV uphill in free energy, with that H adsorbed or gone as H₂ at 0.1 Pa, and always where we lack the H's energy. The layer is then taken to be complete, unless heat removes one of its molecules, or takes one over the top of a scission on a metal (other than a β hydrogen's), within a second, which may only thin it, and the precursor then has no rate. Nor has it where a form that wouldn't last crosses such a top, or loses one of two fragments other than H, sooner than it returns to the gas. Otherwise, where no form stays the surface is taken to be clean, though a few molecules may still break there, and where only another form does, whose layer wasn't calculated, the precursor has no rate. A layer is full by our own cut-off on what a further molecule gains, and a missing molecule's site is as it was before the inhibitor came. Further bonds, cross-links and reactions of a molecule's leftover ligands are left out, and only a few sorts of loss were searched. A form that has given off a by-product is assumed not to return, though on a hydroxylated oxide it might, by taking a neighbouring OH's proton.", "the_inhibitor's_fate": {"Cu(111)": {"note": "These leave out its decomposition, which has no calculated rate.", "r²SCAN+rVV10": ["stays only if its by-product can't return", "doesn't stay", "doesn't stay"], "rev-vdW-DF2": ["doesn't stay", "doesn't stay", "doesn't stay"], "optB88-vdW": ["doesn't stay", "doesn't stay", "doesn't stay"]}, "SiO₂": {"r²SCAN+rVV10": ["doesn't stay", "doesn't stay", "doesn't stay"], "rev-vdW-DF2": ["doesn't stay", "doesn't stay", "doesn't stay"], "optB88-vdW": ["doesn't stay", "doesn't stay", "doesn't stay"], "HSE06-D3(BJ)": ["doesn't stay", "doesn't stay", "doesn't stay"], "ωB97M-V": ["doesn't stay", "doesn't stay", "doesn't stay"]}}, "log10_of_the_precursor's_uptake_on_Cu(111)_over_that_on_SiO₂": {"without the inhibitor": {"r²SCAN+rVV10": [0.0, -0.1, -0.8], "rev-vdW-DF2": [-1.6, -2.5, -3.1], "optB88-vdW": [-0.1, -0.8, -1.6], "spread": [1.6, 2.4, 2.3]}}, "at_250_C": {"the inhibitor": "By r²SCAN+rVV10, on Cu(111) the inhibitor doesn't stay, and on SiO₂ it doesn't stay.", "without the inhibitor": "By r²SCAN+rVV10, on Cu(111) the precursor is taken up by reacting (HfCp(NMe₂)₃ → C₁₁H₂₂HfN₃* + H*, by C–H scission), at about 10^4 s⁻¹. On Cu(111) that holds only if the H that it loses doesn't return, which is unlikely unless it reacts further, as the step is uphill in free energy even with that H gone as H₂. On SiO₂ the precursor is taken up by reacting (O–H* + HfCp(NMe₂)₃ → O–Hf(C₅H₅)(NMe₂)₂* + HNMe₂), at about 10^4 s⁻¹. Its calculated uptake is within tenfold on the two by r²SCAN+rVV10 and optB88-vdW, but at least tenfold faster on SiO₂ by rev-vdW-DF2. It's over 1 s⁻¹ on both by all 3 methods."}}, "run_times": {"about": "Measured hours of all the calculations that this pair draws on, most of which other records share. A card is a GPU.", "programs": ["dft", "dft", "PET-MAD-S 1.6.0", "dft-python", "simple-dftd3 1.7"], "r²SCAN+rVV10": {"core_hours": 1817.11, "card_hours": 0.39}, "rev-vdW-DF2": {"core_hours": 205.53}, "optB88-vdW": {"core_hours": 191.57}, "HSE06-D3(BJ)": {"core_hours": 2.62, "card_hours": 0.09}, "ωB97M-V": {"core_hours": 16.77, "card_hours": 0.18}, "searches, and other runs": {"core_hours": 716.42, "card_hours": 0.18}}}